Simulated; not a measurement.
{"molecule": "ZnEt(OMe)", "what": "The cross section and rate for the ionisation of ethyl(methoxo)zinc by electrons, with its polarisability, in the gas", "formula": "C3H8OZn", "ligands": {"Et": "ethyl", "OMe": "methoxo"}, "about": "Each species is calculated as one molecule in vacuum, in its lowest form found. Molecules are chosen to fill series, and some have never been made.", "series": ["The ions of Zn(OMe)X, in the gas", "The ions of ZnEtX, in the gas", "The ions of ZnEt₂₋ₙ(OMe)ₙ, in the gas"], "method": {"structure": "The lowest form found of the neutral, a singlet, from starts that the learned potential OrbMol-v2 proposed. It was relaxed in ωB97X-D3(BJ), in PySCF.", "cross_section": "The binary-encounter-Bethe (BEB) model of Kim and Rudd (Phys. Rev. A 50, 3954), a formula with no fitted constant, on the binding and kinetic energies of Hartree–Fock orbitals from PySCF 2.15.1. Those are in def2-TZVP. The level with the largest share (98%) of the orbital that ωB97X-D3(BJ)'s ion lacks is moved to ωB97M-V's vertical ionisation energy, as is any that lies above that, and the others keep Hartree–Fock's energies, which are often too deep. The rates depend strongly on those levels, so they're rougher than the peak. It's the total over all the ions that a collision gives, but leaves out excitation followed by autoionisation. Orbitals of like energies are listed together. Atoms beyond Ne have that basis uncontracted, and SBKJC core potentials, after Huo and Kim (Chem. Phys. Lett. 319, 576). Ionisation from those cores is left out.", "on_G₀W₀'s_levels": "The same sum, on ωB97X-D3(BJ)'s orbitals in that basis, with their binding energies from PySCF's G₀W₀ (density-fitted, by analytic continuation), and with no level moved. Each estimates a band of the photoelectron spectrum, without spin–orbit coupling, though beyond about 20 eV a real band often breaks up into satellites. Levels that DFT puts deeper than 40 eV only keep DFT's energies, and are marked so. A level's make-up is Löwdin's, in the free atoms' orbitals.", "dipole_and_polarisability": "ωB97M-V without its VV10 term, in PySCF, with all electrons in x2c-TZVPPall and diffuse functions. The polarisability is the electronic part alone, from the dipole in small static fields."}, "checks_against_measurements": ["On 13 measured peak cross sections of main-group molecules (etchants, CO2 and halides of Si, Ga, Ge and Sn), BEB on Hartree–Fock's levels is off by a mean of 1.54 Å² (20.6%), and it misses the limits that were set beforehand (20% in values, 50% in their differences, and 85% of those with the right sign). Its mean signed error is -9.8%, and its largest is 3.71 Å². Its differences between related molecules are 38% off, and 10 of the 11 that are clearly not zero have the right sign. On those 13, BEB on G₀W₀'s levels is off by 22.7%, and misses the limits too. On 7 more (alcohols, oxides of nitrogen and C2H2), which are too few to judge, the two are off by 12.5% and 20.6%, or 16.1% and 19.5% with a rough value for SiMe4.", "The rates, and the cross sections away from the peak, aren't checked.", "On 240 measured photoelectron bands up to 20 eV, of 50 small closed-shell molecules with no metal (matched in order), G₀W₀ is off by a mean of 0.24 eV (1.6%) and at most 1.0 eV, which passes the limit of 3% that was set beforehand. On 58 measured first bands of closed shells, many with heavy atoms, G₀W₀ is off by a mean of 0.15 eV (1.3%) and at most 0.5 eV, which passes the limit of 3% that was set beforehand. Radicals' aren't checked.", "On 16 measured polarisabilities (of hydrides, halides, three metallocenes and OsO4), ωB97M-V is off by a mean of 0.31 Å³ (3.6%), which passes the limit of 6% that was set beforehand, as do its trends. It had no case like this one, so this counts as unchecked."], "vertical_ionisation_energy_eV": {"ωB97M-V": 9.39, "PBE0-D3(BJ)": 9.25, "r²SCAN-D4": 8.96, "B2GP-PLYP-D3(BJ)": 9.47, "CCSD(T)": 9.54}, "Hartree–Fock_orbitals_[binding_eV,kinetic_eV,electrons]": [[10.3, 35.1, 2], [10.9, 56.7, 2, "moved to the ionisation energy"], [11.4, 52.2, 2], [13.2, 29.1, 2], [13.7, 33.9, 2], [15.1, 58.8, 2], [15.4, 27.5, 2], [15.9, 35.1, 2], [16.1, 28.1, 2], [16.1, 44.8, 2], [20.8, 223.8, 2], [21.5, 295.8, 8], [22.6, 67.6, 2], [24.2, 60.4, 2], [27.4, 35.9, 2], [34.7, 70.6, 2], [106.0, 151.2, 6], [158.3, 79.2, 2], [305.5, 436.0, 6], [557.8, 794.5, 2]], "BEB_cross_section_Å²": {"10 eV": 0.0623, "12 eV": 0.522, "15 eV": 1.59, "20 eV": 4.19, "30 eV": 8.16, "50 eV": 11.7, "70 eV": 12.7, "100 eV": 12.7, "200 eV": 10.5, "500 eV": 6.58, "1000 eV": 4.13}, "its_peak": {"eV": 82, "Å²": 12.8}, "BEB_rate_coefficient_for_Maxwellian_electrons_m³_per_s": {"kT = 2 eV": {"value": 2.8e-16, "with_the_methods'_highest_and_lowest_ionisation_energies": [2.7e-16, 3.2e-16]}, "kT = 3 eV": {"value": 2.3e-15, "with_the_methods'_highest_and_lowest_ionisation_energies": [2.2e-15, 2.5e-15]}, "kT = 5 eV": {"value": 1.5e-14, "with_the_methods'_highest_and_lowest_ionisation_energies": [1.5e-14, 1.6e-14]}, "kT = 10 eV": {"value": 8.2e-14, "with_the_methods'_highest_and_lowest_ionisation_energies": [8.2e-14, 8.4e-14]}}, "on_G₀W₀'s_levels": {"G₀W₀_levels_[binding_eV,kinetic_eV,electrons,make-up]": [[9.7, 62.7, 2, "76% O 2p"], [9.8, 50.0, 2, "49% O 2p, 31% C 2p"], [10.6, 44.4, 2, "39% C 2p, 21% O 2p"], [12.6, 32.4, 2, "51% C 2p, 47% H 1s"], [13.0, 39.6, 2, "75% C 2p"], [14.0, 84.1, 2, "43% O 2p, 23% C 2p"], [14.7, 37.5, 4, "57% C 2p, 28% H 1s"], [14.9, 69.6, 2, "41% C 2p, 20% H 1s"], [15.2, 34.5, 2, "61% C 2p, 30% H 1s"], [17.0, 273.0, 4, "90% Zn 3d"], [17.1, 216.7, 2, "69% Zn 3d"], [17.1, 304.2, 4, "100% Zn 3d"], [20.2, 40.3, 2, "39% C 2s, 35% H 1s"], [21.6, 50.8, 2, "35% C 2s, 31% H 1s"], [24.0, 36.0, 2, "61% C 2s, 30% H 1s"], [29.5, 70.7, 2, "67% O 2s"], [90.4, 150.5, 6, "100% Zn 3p", "DFT's"], [137.7, 78.8, 2, "99% Zn 3s", "DFT's"], [279.7, 435.6, 6, "99% C 1s", "DFT's"], [521.7, 793.9, 2, "100% O 1s", "DFT's"]], "BEB_cross_section_Å²": {"10 eV": 0.0433, "12 eV": 0.573, "15 eV": 1.79, "20 eV": 4.65, "30 eV": 8.94, "50 eV": 12.7, "70 eV": 13.8, "100 eV": 13.8, "200 eV": 11.6, "500 eV": 7.3, "1000 eV": 4.6}, "its_peak": {"eV": 83, "Å²": 13.9}, "BEB_rate_coefficient_for_Maxwellian_electrons_m³_per_s": {"kT = 2 eV": 3.1e-16, "kT = 3 eV": 2.6e-15, "kT = 5 eV": 1.7e-14, "kT = 10 eV": 9e-14}, "agreement": "Its first level, at 9.73 eV, is 4% above ωB97M-V's vertical ionisation energy. Its peak is 9% above that on Hartree–Fock's levels, and its rate at kT = 3 eV is 11% above theirs."}, "in_ωB97M-V": {"dipole_moment_D": 1.68, "mean_polarisability_Å³": 10.2}, "atoms_in_ωB97X-D3(BJ)_Å": "Zn 0.000 0.000 0.000; C -2.680 -0.297 1.161; C -1.318 0.382 1.365; H -3.151 0.001 0.210; H -3.389 -0.040 1.967; H -2.595 -1.396 1.147; H -1.443 1.478 1.411; H -0.891 0.092 2.341; C 1.777 -1.429 -1.736; O 1.222 -0.225 -1.271; H 2.530 -1.208 -2.514; H 2.290 -2.002 -0.938; H 1.022 -2.098 -2.194", "run_times": ["ωB97X-D3(BJ) relaxations of a neutral species, with its vibrations, and its single points in four functionals and with spin–orbit coupling, and its ions at that structure, its Hartree–Fock orbitals and its dipole in small fields, in PySCF (13 atoms): 550 s on 4 vCPUs (AMD EPYC).", "ωB97X-D3(BJ) single points of a neutral and its cation, with the neutral's Hartree–Fock orbitals and G0W0 levels, in PySCF (13 atoms): 98 s on 4 vCPUs (AMD EPYC)."]}